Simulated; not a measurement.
{"formula": "C6H15ClN2O", "space_group": "P2_1", "property": "band gap", "method": {"name": "HSE06, without phonons or spin–orbit coupling, but for the values that name the coupling", "program": "dft", "known_error": "In our tests on crystals of molecules or rare-gas atoms, HSE06's gap was 2 to 4.6 eV narrower than our G₀W₀'s and 3.8 narrower than one measured band gap, though 0.3 above one edge of absorption."}, "notes": ["Coordinates of k are in the reciprocal axes of the conventional cell."], "values": {"band_gap_eV": 6.02, "gap_type": "direct", "valence_top_at": "Γ", "conduction_bottom_at": "Γ", "least_direct_gap_eV": 6.02, "band_gap_with_spin_orbit_eV": 6.01}, "structure": {"cell": {"a": 7.607, "b": 4.76, "c": 12.148, "beta": 95.32}, "sites": [["C", "2a", 0.0429, -0.0296, 0.3644], ["C", "2a", 0.0747, 0.6515, 0.8225], ["C", "2a", 0.0779, 1, 0.1312], ["C", "2a", 0.1218, 0.5053, 0.7163], ["C", "2a", 0.2681, 0.6646, 0.6641], ["C", "2a", 0.3591, 0.4878, 0.5817], ["H", "2a", 0.0085, 0.8823, 0.4425], ["H", "2a", 0.041, 0.8719, 0.8071], ["H", "2a", 0.1068, 0.1735, 0.3821], ["H", "2a", 0.1407, 0.8315, 0.3324], ["H", "2a", 0.1729, 0.297, 0.7411], ["H", "2a", 0.183, 0.6723, 0.9872], ["H", "2a", 0.2116, 0.8556, 0.6243], ["H", "2a", 0.2681, 0.4189, 0.5121], ["H", "2a", 0.242, 0.3433, 0.1516], ["H", "2a", 0.2972, 0.4585, 0.9079], ["H", "2a", 0.3155, 0.8078, 0.8979], ["H", "2a", 0.3388, 0.0312, 0.1127], ["H", "2a", 0.3684, 0.7367, 0.728], ["H", "2a", 0.418, 0.3015, 0.6228], ["H", "2a", 0.4643, 0.6067, 0.5478], ["O", "2a", 0.056, 0.7544, 0.0974], ["N", "2a", 0.2268, 0.6455, 0.9092], ["N", "2a", 0.2296, 0.137, 0.1324], ["Cl", "2a", 0.4832, 0.1423, 0.8733]], "relaxed_in": "r²SCAN+rVV10", "starting_structure": "a measured one from the Crystallography Open Database"}, "ground_state": {"method": "r²SCAN+rVV10", "program": "dft", "energy_above_hull_meV_per_atom": 74, "band_gap_eV": 4.97, "magnetic_order": "none"}, "notes_on_the_results": {"notes": ["The valence bands are as high at the zone-boundary point k = (0.5, 0, −0.5), to within 0.01 eV.", "The gap with spin–orbit coupling is HSE06's, less the 0.01 eV that the coupling takes from the gap in r²SCAN on this structure.", "The remaining notes are on the crystal's structure and ground state.", "Its volume ends 6% smaller than in the measured structure from which it began. The calculation leaves out thermal and zero-point expansion."]}, "run_times": {"this_property": ["HSE06 single point with band energies (50 atoms, 18 k-points, bands at 7 k-points): 30 s on 16 vCPUs (AMD EPYC).", "r²SCAN single point, 2 runs (50 atoms): 8 s (24 k-points) and 19 s (100 k-points) on 16 vCPUs (AMD EPYC).", "r²SCAN single point with band energies, 2 runs (50 atoms, 24 k-points): 16 s (bands at 37 k-points) and 22 s (bands at 77 k-points) on 16 vCPUs (AMD EPYC).", "r²SCAN+SOC single point with band energies (50 atoms, 24 k-points, with a search for the band edges over many further k-points): 1.7 min on 16 vCPUs (AMD EPYC).", "Together these used 53 vCPU-minutes.", "Of these, the runs added for a study of the band edges with spin–orbit coupling (methods run: r²SCAN, r²SCAN+SOC) used 45 vCPU-minutes.", "A calculation may also rest on runs that weren't added for it."]}}